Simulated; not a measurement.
{"formula": "Pd3Cu2Au4", "space_group": "C2/m", "property": "Bader charges", "method": {"name": "r²SCAN, with Bader's analysis of the density", "program": "our DFT code", "known_error": "In our tests on over 100 crystals, our DFT code's and VASP's mean charges of an element differed by 0.01 e in the median, and by about 0.3 e at most, in perchlorates, where our DFT code's match a calculation with all the electrons."}, "notes": ["A Bader charge is not an oxidation state: in a salt it's usually smaller, and in an alloy it also counts how the atoms share the space.", "Our own script averages the atoms' charges, and gives any maximum of the density on a bond between two like atoms of a non-metal or metalloid to those atoms.", "Electrons between the atoms, as in an electride, count as an atom's unless the density has a maximum there.", "The values leave out spin–orbit coupling."], "structure": {"cell": {"a": 8.733, "b": 3.968, "c": 8.359, "beta": 107.07}, "sites": [["Pd", "2a", 0, 0, 0], ["Pd", "4i", 0.3321, 0, 0.4447], ["Cu", "4i", 0.3305, 0, 0.774], ["Au", "4i", 0.0036, 0, 0.3314], ["Au", "4i", 0.3334, 0, 0.1112]], "relaxed_in": "r²SCAN", "starting_structure": "a calculated one from the Alexandria database"}, "values": {"mean_charges_e": {"Pd": -0.02, "Cu": 0.39, "Au": -0.19}, "mean_basin_volumes_Å3": {"Pd": 15.3, "Cu": 11.3, "Au": 17.5}}, "ground_state": {"method": "r²SCAN", "program": "our DFT code", "energy_above_hull_meV_per_atom": 25, "magnetic_order": "none"}, "run_times": {"this_property": ["Our DFT code, r²SCAN single point with Bader charges (9 atoms, 640 k-points): 9 s on 16 vCPUs (AMD EPYC)."]}}